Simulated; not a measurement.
{"subject": "Diffusion of one Zn adatom on two layers of pseudomorphic Zn on Cu(100)", "series": ["Adatoms on two layers of pseudomorphic Zn on Cu(100), in which the adatom changes", "Zn adatoms on Cu(100), with a pseudomorphic cap beneath them, in which the cap changes"], "substrate": "The cell has Cu₆₄Zn₃₂ and one adatom, in 10.07 × 10.07 Å at 90°, and is 24.4 Å high. It was cut from the fcc crystal (a = 3.561 Å in r²SCAN+rVV10), with close-packed rows along x, and its lowest 32 atoms are held. The added element's arrangement is a chosen model, begun on the sites that continue the metal's own stacking, and wasn't compared with others, such as mixed, clustered or misfitted ones. The clean slab was relaxed in each semilocal method, also from one random shake, after which it distorted by up to 0.46 Å in r²SCAN+rVV10 (which lowers the cell by 0.77 eV). Each method keeps its own lowest structure, and the others' began from r²SCAN+rVV10's. The lowest site's slab was also relaxed without its adatom. It ended under that clean slab, by 0.17 eV in r²SCAN+rVV10 (with atoms moved by up to 1.0 Å), 0.14 eV in PBEsol (with atoms moved by up to 1.0 Å) and 0.12 eV in RPBE (with atoms moved by up to 1.0 Å). So there adsorption energies count from that reconstructed layer, which this cell's size may select, and whose arrangement the site may or may not share. The clean surface's other values, the changes from it and the names of places are of the first structure. No other reconstruction was tried, whatever the real face does.", "method": {"r²SCAN+rVV10": "Plane-wave PAW in the DFT code, with a cutoff of 450 eV (the middle of a smooth one), 3 × 3 k-points centred on Γ, Gaussian smearing of 0.15 eV extrapolated to zero, and a dipole correction. Sites and saddles were run without spin, unless a test of each found a lower magnetic state. Each site and saddle is converged to 0.03 eV/Å on DFT's own forces, and each saddle's DFT curvature along its path is negative or nearly zero, unless a doubt says otherwise. Forces had an SCF tolerance of 1e-6 eV an atom, which is looser than the default. Each energy had the default, and the program's search for lower electronic states.", "PBEsol": "Converged in the same way at its own lattice constant (+0.1%), with a cutoff of 420 eV. Its points began at r²SCAN+rVV10's, and it had no search of its own for other sites or paths.", "RPBE": "Converged in the same way at its own lattice constant (+3.2%), with a cutoff of 420 eV. r²SCAN+rVV10's points didn't give its barriers, so it had a search of its own, from those paths.", "search": "The learned potential PET-MAD-S v1.6.0, corrected to this case's 242 r²SCAN+rVV10 points, proposed the structures. From 9 unlike places it found 4 sites and traced 31 paths between sites, and 5 exchanges with one surface atom, of which DFT followed the lowest if it came within about 0.6 eV of the hops. Every energy here is DFT's, but which sites a saddle joins, and the stability of each point in other directions, rest on that corrected potential.", "left_out": "The energies have no zero-point or thermal part, and no spin–orbit coupling. The cell is neutral, and the surface has no defects but those named."}, "known_errors": ["No measurement on a strained, capped, alloyed or partly covered metal was compared. Against 87 measured barriers on flat faces, mostly of metals, r²SCAN+rVV10's median error is 26% (0.08 eV), more often too high than too low, which misses our mark of 20%. Between cases that share an adatom or a substrate and differ by over 0.1 eV, it has the right order in 169 of 186 pairs, with a mean error of 47% of the mean difference. The measurements have errors too, and those of different laboratories sometimes differ severalfold. On the 67 that all three have, the median errors are 25% in r²SCAN+rVV10, 26% in PBEsol and 19% in RPBE.", "Against 26 measured adsorption energies of metal atoms, nearly all on metals, r²SCAN+rVV10's median error is 26% (0.53 eV; always guessing the measured median gives 15%), and it binds too strongly in 21. That misses our mark of 10%.", "A harder search from other starts, begun on another potential, was made for 24 random cases of this sort. It changed none of 31 barriers by over 0.03 eV, and 2 more had a value in only one of the searches. Rearranged structures are only met by chance, and it met one over 0.1 eV below the usual search's lowest in 1 of those cases. In one its lowest site was 1.6 eV (20%) higher.", "In 15 random cases on flat metals, two more layers with a finer k-mesh and more vacuum changed barriers by a mean of 0.01 eV (2% of their mean size) and at most 0.03 eV, and adsorption energies by a mean of 0.04 eV (1% or less of their mean size) and at most 0.14 eV. In 1 case the larger cell gave no barrier. In one more the two cells' lowest sites were unlike structures, 2.8 eV apart.", "In 11 random cases on flat metals, a wider cell changed barriers by a mean of 0.01 eV (3% of their mean size) and at most 0.07 eV, and adsorption energies by a mean of 0.04 eV (1% of their mean size) and at most 0.11 eV. In one more the two cells' lowest sites were unlike structures, 1.1 eV apart."], "meanings": "An adsorption energy is from the clean slab and the free atom, and is negative where the atom binds. A barrier for hopping is the highest saddle on the lowest route that was found from the adatom's lowest site to a copy of it, less that site's energy. A structure counts as rearranged, and not as a site, if an atom of the slab has left its place, or if the adatom lies over 2 Å below where it would touch the slab from above (by covalent radii).", "doubts": ["Some of these results are doubtful; see the notes after them."], "energies_eV": {"adsorption energy": {"r²SCAN+rVV10": -1.287, "PBEsol": -1.217, "RPBE": -0.515}, "adsorption energy in the rearranged structure": {"r²SCAN+rVV10": -1.378}}, "not_found": ["The barrier for hopping in the easiest direction isn't given in r²SCAN+rVV10 and PBEsol, as r²SCAN+rVV10's lowest route is at its top mostly a shift of the whole reconstructed layer, and not a move of the adatom. That route's top lies 0.22 and 0.17 eV above the site.", "The barrier for hopping in the easiest direction isn't given in RPBE, as RPBE's lowest route is at its top mostly a shift of the whole reconstructed layer, and not a move of the adatom. That route's top lies 0.09 eV above the site.", "The barrier for hopping in any other direction isn't given in r²SCAN+rVV10 and PBEsol, as r²SCAN+rVV10's lowest route is at its top mostly a shift of the whole reconstructed layer, and not a move of the adatom. That route's top lies 0.34 and 0.29 eV above the site.", "The barrier for hopping in any other direction isn't given in RPBE, as RPBE's lowest route is at its top mostly a shift of the whole reconstructed layer, and not a move of the adatom. That route's top lies 0.14 eV above the site.", "The barrier for exchange with a surface atom isn't given, as the searches disagree on the route. r²SCAN+rVV10's has its top at 0.35 eV, and at 0.22 in RPBE, whose own search found another at 0.02. Which of them is right wasn't settled."], "agreement_between_methods": ["The adsorption energy spans 0.772 eV among these 3 methods, or 77% of their mean size.", "They agree on the sign of each energy that more than one of them gives."], "sites_and_saddles_in_r²SCAN+rVV10": {"lowest site": {"nearest_neighbours_A": "2 Zn at 2.46, 1 Zn at 2.49, 1 Zn at 2.50", "height_over_the_clean_slab's_outermost_atom_A": 1.35, "most_displaced_atom_of_the_slab": "Zn, by 1.05 Å, with its neighbours 1 Zn at 2.49, 1 Zn at 2.54, 1 Zn at 2.56, 1 Zn at 2.59, 1 Zn at 2.63, 1 Zn at 2.64, 1 Zn at 2.83, 1 Zn at 2.86 Å", "adatom's_Bader_charge_e": 0.02, "adatom's_Hirshfeld_moment_muB": 0.0, "atoms_around_the_adatom_A": "Zn 0.00 0.00 0.00; Zn 1.53 1.31 -1.40; Zn 1.52 -1.32 -1.41; Zn -1.54 1.29 -1.47; Zn -1.54 -1.30 -1.47; Zn 0.05 -0.01 -3.42; Zn -3.77 -0.01 -1.13"}, "saddle of the hop in the easiest direction, whose barrier isn't given": {"energy_over_the_lowest_site_eV": 0.218, "place": "a fourfold hollow", "nearest_neighbours_A": "2 Zn at 2.42, 2 Zn at 2.52", "height_over_the_clean_slab's_outermost_atom_A": 1.25, "most_displaced_atom_of_the_slab": "Zn, by 0.58 Å", "adatom's_Bader_charge_e": 0.02, "adatom's_Hirshfeld_moment_muB": 0.0, "adatom's_rough_share_of_the_motion_along_the_path": 0.0, "atoms_around_the_adatom_A": "Zn 0.00 0.00 0.00; Zn -0.97 1.77 -1.33; Zn 0.98 -1.76 -1.34; Zn -1.61 -1.49 -1.24; Zn 1.61 1.49 -1.23; Zn 0.00 0.00 -3.32; Zn -3.45 1.46 -1.27; Zn 3.47 -1.49 -1.27; Zn -0.57 -3.89 -1.21; Zn 0.59 3.90 -1.20; Zn 2.50 -0.08 -3.34; Zn -2.50 0.07 -3.35"}, "saddle of the hop in another direction, whose barrier isn't given": {"energy_over_the_lowest_site_eV": 0.337, "nearest_neighbours_A": "1 Zn at 2.44, 2 Zn at 2.47, 1 Zn at 2.51", "height_over_the_clean_slab's_outermost_atom_A": 1.26, "most_displaced_atom_of_the_slab": "Zn, by 0.88 Å", "adatom's_Bader_charge_e": -0.01, "adatom's_Hirshfeld_moment_muB": 0.0, "adatom's_rough_share_of_the_motion_along_the_path": 0.0, "atoms_around_the_adatom_A": "Zn 0.00 0.00 0.00; Zn 1.46 1.46 -1.30; Zn -1.59 1.34 -1.34; Zn 1.34 -1.59 -1.34; Zn -1.52 -1.52 -1.29; Zn -0.02 -0.02 -3.31; Zn -3.82 0.15 -1.03; Zn 0.15 -3.82 -1.03; Zn -0.03 2.50 -3.36; Zn 2.50 -0.03 -3.36"}, "saddle of the exchange, whose barrier isn't given": {"energy_over_the_lowest_site_eV": 0.349, "nearest_neighbours_A": "1 Zn at 2.47, 1 Zn at 2.52, 1 Zn at 2.57, 1 Zn at 2.62, 1 Zn at 2.65, 2 Zn at 2.76, 2 Zn at 2.82", "height_over_the_clean_slab's_outermost_atom_A": -0.02, "most_displaced_atom_of_the_slab": "Zn, by 2.37 Å, with its neighbours 2 Zn at 2.47, 1 Zn at 2.48, 1 Zn at 2.49 Å", "adatom's_Bader_charge_e": -0.03, "adatom's_Hirshfeld_moment_muB": 0.0, "adatom's_rough_share_of_the_motion_along_the_path": 0.03, "atoms_around_the_adatom_A": "Zn 0.00 0.00 0.00; Zn -1.67 -1.01 1.52; Zn 2.44 0.64 0.04; Zn -0.74 2.46 0.02; Zn 0.85 -1.01 -2.27; Zn 1.87 -1.88 0.01; Zn -0.61 -2.69 0.02; Zn 0.86 1.52 -2.13; Zn -1.67 -1.02 -2.03; Zn -2.74 0.66 0.02; Zn -1.66 1.49 -2.26; Zn 1.81 3.12 0.04; Zn -3.35 -2.02 0.01; Cu -0.42 0.24 -4.06; Zn 3.37 -1.02 -2.16"}, "other site 1": {"energy_over_the_lowest_site_eV": 0.0, "nearest_neighbours_A": "2 Zn at 2.46, 2 Zn at 2.49", "height_over_the_clean_slab's_outermost_atom_A": 1.35, "most_displaced_atom_of_the_slab": "Zn, by 1.04 Å, with its neighbours 2 Zn at 2.49, 4 Zn at 2.64, 1 Zn at 2.83, 1 Zn at 2.85 Å", "adatom's_Bader_charge_e": 0.02, "adatom's_Hirshfeld_moment_muB": 0.0, "atoms_around_the_adatom_A": "Zn 0.00 0.00 0.00; Zn -1.32 1.53 -1.40; Zn 1.32 1.53 -1.40; Zn 1.29 -1.54 -1.47; Zn -1.30 -1.54 -1.47; Zn 0.00 0.05 -3.42; Zn 0.00 -3.77 -1.14"}, "rearranged structure": {"energy_over_the_lowest_site_eV": -0.091, "nearest_neighbours_A": "1 Zn at 2.30, 1 Zn at 2.41, 1 Zn at 2.42, 1 Zn at 2.67, 1 Zn at 2.69", "height_over_the_clean_slab's_outermost_atom_A": 0.97, "most_displaced_atom_of_the_slab": "Zn, by 1.61 Å, with its neighbours 1 Zn at 2.30, 1 Zn at 2.41, 1 Zn at 2.42, 1 Zn at 2.67, 1 Zn at 2.69 Å", "adatom's_Bader_charge_e": -0.02, "adatom's_Hirshfeld_moment_muB": 0.0, "atoms_around_the_adatom_A": "Zn 0.00 0.00 0.00; Zn -2.30 -0.05 0.01; Zn 1.69 1.28 -1.15; Zn 1.68 -1.33 -1.14; Zn -1.18 2.30 -0.69; Zn -1.13 -2.34 -0.69; Zn 0.12 -0.02 -3.10; Zn -2.41 -0.02 -3.10; Zn 3.89 -0.02 -0.82; Zn 0.11 2.49 -3.11; Zn 0.12 -2.53 -3.12; Zn 1.40 3.77 -1.05; Zn 1.40 -3.81 -1.05"}}, "in_the_other_searches": {"RPBE": {"lowest site": {"nearest_neighbours_A": "2 Zn at 2.56, 2 Zn at 2.60", "size_of_the_adatom's_moment_muB": 0.0}, "saddle of the easiest hop": {"nearest_neighbours_A": "1 Zn at 2.50, 1 Zn at 2.51, 1 Zn at 2.61, 1 Zn at 2.62", "size_of_the_adatom's_moment_muB": 0.0}}}, "clean_surface": {"work_function_eV": {"r²SCAN+rVV10": 4.56, "PBEsol": 4.51, "RPBE": 4.21}, "top_layer's_d_band_centre_from_the_Fermi_level_eV": {"r²SCAN+rVV10": {"Zn": -7.66}}}, "free_atom": {"moment_muB": {"r²SCAN+rVV10": 0.0, "PBEsol": 0.0, "RPBE": 0.0}}, "notes_on_the_results": {"doubts": ["The search in r²SCAN+rVV10 ended with a site or path that DFT hadn't converged and that might change a barrier.", "RPBE converged on a lower minimum than the one given, which the search's last paths don't include, so it may have missed a lower site.", "The search met a structure in which the atom has gone beneath the surface, or displaced or reacted with its atoms, and which is 0.09 eV lower in r²SCAN+rVV10 and 0.36 eV lower in RPBE. So any barriers are those of a metastable adatom, and the barrier to that structure, which wasn't calculated, may be lower.", "In r²SCAN+rVV10 and RPBE a path between sites that is lower than the hop leads down into a rearranged structure, on the corrected potential. It wasn't counted as a hop, so the atom may well sink or react before it hops, and no rates are given.", "At the saddle of the hop in the easiest direction an atom far from the adatom has moved by 0.6 Å, so its energy probably depends on the cell's size.", "At the saddle of the hop in another direction an atom far from the adatom has moved by 0.8 Å, so its energy probably depends on the cell's size.", "At the rearranged structure an atom far from the adatom has moved by 1.0 Å, so its energy probably depends on the cell's size."]}, "run_times": ["r²SCAN+rVV10 relaxation of a bulk metal in the DFT code (1 atoms): 8 s on 8 vCPUs (AMD EPYC).", "r²SCAN+rVV10 relaxation of a clean slab (96 atoms): 544 s on 16 vCPUs (AMD EPYC).", "search for sites and paths on the learned potential PET-MAD-S v1.6.0 (97 atoms): 436 s on 8 vCPUs (AMD EPYC).", "r²SCAN+rVV10 single points that steer the search in the DFT code, 17 runs (97 atoms): 196 to 624 s each on 16 vCPUs (AMD EPYC, AMD EPYC 9755, Intel Xeon, Intel Xeon 6975P-C).", "search for sites and paths on the learned potential PET-MAD-S v1.6.0, corrected to the DFT points so far, 4 runs (97 atoms): 1,482 to 5,110 s each on 8 vCPUs (AMD EPYC, Intel Xeon).", "search for sites and paths on the learned potential PET-MAD-S v1.6.0, corrected to the DFT points so far, 52 runs (97 atoms): 738 to 4,594 s each on 16 vCPUs (AMD EPYC, Intel Xeon).", "r²SCAN+rVV10 points that settle a minimum, and its search for lower states, in the DFT code, 3 runs (97 atoms): 515 to 1,139 s each on 16 vCPUs (AMD EPYC, Intel Xeon).", "r²SCAN+rVV10 points that settle a saddle, and its search for lower states, in the DFT code, 12 runs (97 atoms): 195 to 2,244 s each on 16 vCPUs (AMD EPYC, AMD EPYC 9755, Intel Xeon, Intel Xeon Platinum 8488C).", "r²SCAN+rVV10 single point of a clean slab, with the search for lower states, in the DFT code (96 atoms): 673 s on 16 vCPUs (AMD EPYC).", "r²SCAN+rVV10 states of a free atom in the DFT code (1 atoms): 23 s on 8 vCPUs (AMD EPYC).", "PBEsol relaxation of a bulk metal in the DFT code (1 atoms): 7 s on 8 vCPUs (AMD EPYC).", "PBEsol relaxation of a clean slab, 2 runs (96 atoms): 15 to 263 s each on 16 vCPUs (AMD EPYC).", "PBEsol single point of a clean slab, with the search for lower states, in the DFT code (96 atoms): 383 s on 16 vCPUs (Intel Xeon).", "PBEsol states of a free atom in the DFT code (1 atoms): 11 s on 8 vCPUs (AMD EPYC).", "PBEsol points that settle a minimum, and its search for lower states, in the DFT code, 2 runs (97 atoms): 926 to 1,018 s each on 16 vCPUs (Intel Xeon).", "PBEsol points that settle a saddle, and its search for lower states, in the DFT code, 3 runs (97 atoms): 289 to 591 s each on 16 vCPUs (AMD EPYC, Intel Xeon).", "RPBE relaxation of a bulk metal in the DFT code (1 atoms): 6 s on 8 vCPUs (AMD EPYC).", "RPBE relaxation of a clean slab, 2 runs (96 atoms): 26 to 296 s each on 16 vCPUs (AMD EPYC).", "RPBE single point of a clean slab, with the search for lower states, in the DFT code (96 atoms): 585 s on 16 vCPUs (AMD EPYC).", "RPBE states of a free atom in the DFT code (1 atoms): 7 s on 8 vCPUs (AMD EPYC).", "RPBE points that settle a minimum, and its search for lower states, in the DFT code, 11 runs (97 atoms): 355 to 2,417 s each on 16 vCPUs (AMD EPYC, Intel Xeon, Intel Xeon 6975P-C).", "RPBE points that settle a saddle, and its search for lower states, in the DFT code, 21 runs (97 atoms): 178 to 1,463 s each on 16 vCPUs (AMD EPYC, AMD EPYC 9755, Intel Xeon, Intel Xeon 6975P-C).", "RPBE single points that steer the search in the DFT code, 28 runs (97 atoms): 39 to 677 s each on 16 vCPUs (AMD EPYC, AMD EPYC 9755, Intel Xeon, Intel Xeon 6975P-C, Intel Xeon Platinum 8488C).", "RPBE single points that steer the search in the DFT code, 16 runs (97 atoms): 10 to 22 s each on one H100.", "RPBE points that settle a saddle, and its search for lower states, in the DFT code, 25 runs (97 atoms): 36 to 93 s each on one H100.", "RPBE points that settle a minimum, and its search for lower states, in the DFT code, 10 runs (97 atoms): 36 to 74 s each on one H100.", "r²SCAN+rVV10 single points that steer the search in the DFT code, 9 runs (97 atoms): 9 to 22 s each on one H100.", "r²SCAN+rVV10 points that settle a saddle, and its search for lower states, in the DFT code, 19 runs (97 atoms): 39 to 165 s each on one H100.", "PBEsol points that settle a saddle, and its search for lower states, in the DFT code, 2 runs (97 atoms): 53 to 56 s each on one H100.", "r²SCAN+rVV10 relaxation of a clean slab (96 atoms): 16 s on one H100.", "r²SCAN+rVV10 single point of a clean slab, with the search for lower states, in the DFT code (96 atoms): 33 s on one H100.", "PBEsol relaxation of a clean slab (96 atoms): 14 s on one H100.", "PBEsol single point of a clean slab, with the search for lower states, in the DFT code (96 atoms): 28 s on one H100.", "RPBE relaxation of a clean slab (96 atoms): 15 s on one H100.", "RPBE single point of a clean slab, with the search for lower states, in the DFT code (96 atoms): 28 s on one H100."]}